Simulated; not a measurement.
{"property": "core-level binding energies and their shifts (XPS)", "surface": "Ru(0001), with a quarter layer of O in hcp hollows (2×2)", "species": "SiMe3Cl (chlorotrimethylsilane), after a reaction on the surface. It is split into C3H9Si (bonded to the surface's O) and Cl (bonded to the surface's Ru). Within the adsorbate 1 Si–Cl bond opened. Within the slab 1 Ru–O bond opened and 1 Ru–O bond formed.", "structure_from": "r²SCAN+rVV10 in our DFT code relaxed it, after a search with a learned potential. That search was for the whole adsorbate and met this product on the way, so other products may lie lower, and the barrier to it wasn't calculated. In that functional it lies at -2.12 eV from the clean slab and the free adsorbate.", "series": ["Core levels of the products of the adsorption of trimethylsilyl compounds, Me3SiX, on Ru(0001), with a quarter layer of O in hcp hollows (2×2), changing the group X", "Core levels of the products of the adsorption of the methylchlorosilanes on Ru(0001), with a quarter layer of O in hcp hollows (2×2), changing the number of Cl", "Core levels of the products of the adsorption of SiMe3Cl on metals with adsorbed O, changing the metal, with its usual cover of O", "Core levels of the products of the adsorption of SiMe3Cl on the metals, nitrides and oxides that meet in selective deposition, changing the surface", "Core levels of the products of the adsorption of SiMe3Cl on Ru(0001), changing how the surface is ended"], "slab": "The slab was cut from the bulk crystal, with 4 atomic layers. The lowest 2 are held at the bulk's places. Here its cell has 64 Ru, 4 O, Si, 3 C, 9 H and Cl in all, on 1.01 nm², which makes 0.99 of the added species per nm².", "definition": "A binding energy is the energy that takes one electron out of that atom's core shell, with the other electrons relaxed and the nuclei held, as in the main line of an X-ray photoelectron spectrum (XPS). It counts from the Fermi level. For a shift from a gas, the clean face's work function is added. A shift is this line less the other, so that a positive one is a higher binding energy. Its initial-state part is the change in the depth of the shell's Kohn–Sham level without a hole, and its final-state part is the rest, which is negative where the hole is better screened. Satellites, multiplets and vibrations are left out.", "method": "Plane-wave PAW DFT in VASP 6.6.1, in r²SCAN, RPBE and PBEsol, all on that one structure, with a cutoff of 450 eV, real-space projectors, Gaussian smearing of 0.15 eV, a shifted 3×3 mesh, and the Coulomb kernel cut off across the vacuum. The PAW files are Ru, O, Si_GW, C, H and Cl_GW. Each energy is the difference of two self-consistent total energies, with and without the hole (ΔSCF). The hole is spherical and has no spin, and the rest of the core is frozen. The runs have no spin. The electron goes to the Fermi level. Our own classical correction, for a charge and its mirror image with the calculated dipole, takes out the repulsion of the hole's periodic images. Charges are Bader's, from critic2, and count the hole's own. They're only a rough guide to a shift, since a hole makes its atom's basin swell, and the border between two atoms of one element moves easily. So a species' gain of Bader electrons overstates what the hole draws from the slab, most of all where its atom is bonded to the surface. A bond here is a distance within about 0.4 Å of the sum of two covalent radii. For H that is 0.3 Å, so a line's fragment may be named without an H that bridges to the surface.", "scale": "The calculation gives only differences, so each functional is made to match one measured line of each element, which no shift depends on: Si 2p3/2 at 107.1 eV in SiH4 gas (our estimate from the 107.3 eV that Ozaki et al., 2016 give for Si 2p, which we take for the doublet's centre); Cl 2p3/2 at 207.39 eV in HCl gas (as given by Beach, 1985); C 1s at 290.84 eV in CH4 gas (as given by Wang and Chong, 2025); Ru 3d5/2 at 280 eV from the Fermi level in ruthenium (as given by the X-Ray Data Booklet); O 1s at 539.9 eV in H2O gas (as given by Ozaki et al., 2016).", "known_errors": "Our lab check was on faces of metals, clean and with atoms or small molecules. r²SCAN missed 19 measured shifts of the substrate's own top atoms by 0.07 eV on average, or 20% of their mean size (RPBE by 0.06 eV and PBEsol by 0.06 eV), and by 0.1 at most, and had the right sign in 15 of the 15 of 0.2 eV or more. It missed 34 binding energies by 0.20 eV on average, or 0.05% (RPBE by 0.26 eV and PBEsol by 0.27 eV), and by 0.7 at most. In a change of those from one species or surface to another it missed by 0.29 eV, or 23% of the changes' mean size. That met our own marks. It had no case like this one, with such a species on this sort of substrate, so these values' errors may be larger. On the molecules by which we chose the PAW files, r²SCAN's shifts differed on average from those of all-electron PySCF, whose whole core relaxes, by 0.18 eV for Si (7%; 6 molecules; 0.11 eV in the final-state part alone), 0.09 eV for Cl (3%; 7 molecules; 0.03 eV in the final-state part alone), 0.05 eV for C (1%; 10 molecules; 0.03 eV in the final-state part alone), 0.34 eV for Ru (5%; 3 molecules; 0.07 eV in the final-state part alone) and 0.03 eV for O (2%; 8 molecules; 0.05 eV in the final-state part alone). In tests on Al, Cu or Ru, a line moved by 0.02 eV on average and 0.07 at most with the holes twice as far apart, at the same coverage (6 holes, in PBEsol); by 0.01 eV on average and 0.02 at most with a finer k-mesh (6 holes, in PBEsol); by 0.04 eV on average and 0.14 at most with a cutoff of 600 eV and exact projectors (6 holes, in r²SCAN). At the top of a tall species the holes' distance moved one by 0.11 eV. No thicker slab of a metal was tested. No shift of a surface species from a free molecule was checked against measurements, and such a one also has the error of the face's vacuum level. The lines are for this coverage, and include the field of the species in the other cells. In three PBEsol tests outside metals, a quarter of the coverage moved a line by 0.14 to 0.37 eV, or 14 to 27% of the species' change to the vacuum level. A line also depends on its structure: bonds 0.02 Å shorter moved one molecule's Hf 4f by 0.22 eV.", "substrate": {"about": "Its own lines are of a hole in a supercell of 96 atoms of the bulk crystal, at the slab's calculated lattice. The scales' crystals have lattices of their own, so even a pure metal's line can differ a little from the one that sets its scale.", "binding_energy_eV": {"Ru 3d5/2": {"r²SCAN": 279.99, "RPBE": 280.0, "PBEsol": 279.99}}, "clean_face's_work_function_eV": {"r²SCAN": 5.21, "RPBE": 5.02, "PBEsol": 5.3}, "work_function_with_the_species_in_r²SCAN_eV": 4.61}, "lines": [{"line": "Si 2p3/2", "atom": "Si1", "which_is": "Si in C3H9Si, bonded to 3 C, and to O of the surface", "atoms_like_it_with_itself": 1, "bond_lengths_ang": {"C": [1.86, 1.86, 1.86], "surface O": [1.69]}, "height_over_the_clean_face's_outermost_heavy_atom_ang": 2.0, "binding_energy_eV": {"r²SCAN": 100.4, "RPBE": 100.45, "PBEsol": 100.38}, "shifts": [{"from": "free SiMe3Cl's Si bonded to 3 C and Cl", "eV": {"r²SCAN": -1.3, "RPBE": -1.34, "PBEsol": -1.21}, "initial-state_part_in_r²SCAN_eV": 0.36, "final-state_part_in_r²SCAN_eV": -1.66}], "in_r²SCAN": {"bader_charge_without_and_with_the_hole_e": [2.89, 2.25], "species'_gain_of_bader_electrons_with_the_hole": 0.44, "correction_for_the_hole's_images_already_included_eV": -0.15}}, {"line": "Cl 2p3/2", "atom": "Cl2", "which_is": "Cl, bonded to 3 Ru of the surface", "atoms_like_it_with_itself": 1, "bond_lengths_ang": {"surface Ru": [2.45, 2.46, 2.7]}, "height_over_the_clean_face's_outermost_heavy_atom_ang": 0.8, "binding_energy_eV": {"r²SCAN": 198.55, "RPBE": 198.62, "PBEsol": 198.68}, "shifts": [{"from": "free SiMe3Cl's Cl bonded to Si", "eV": {"r²SCAN": -1.56, "RPBE": -1.61, "PBEsol": -1.34}, "initial-state_part_in_r²SCAN_eV": 1.83, "final-state_part_in_r²SCAN_eV": -3.39}], "in_r²SCAN": {"bader_charge_without_and_with_the_hole_e": [-0.48, -0.03], "species'_gain_of_bader_electrons_with_the_hole": 0.56, "correction_for_the_hole's_images_already_included_eV": -0.01}}, {"line": "C 1s", "atom": "C3", "which_is": "C in C3H9Si, bonded to 3 H and Si", "atoms_like_it_with_itself": 3, "bond_lengths_ang": {"H": [1.09, 1.09, 1.09], "Si": [1.86]}, "height_over_the_clean_face's_outermost_heavy_atom_ang": 2.7, "binding_energy_eV": {"r²SCAN": 283.82, "RPBE": 283.95, "PBEsol": 283.85}, "shifts": [{"from": "free SiMe3Cl's C bonded to 3 H and Si", "eV": {"r²SCAN": -1.11, "RPBE": -1.14, "PBEsol": -1.04}, "initial-state_part_in_r²SCAN_eV": 0.43, "final-state_part_in_r²SCAN_eV": -1.54}], "in_r²SCAN": {"bader_charge_without_and_with_the_hole_e": [-0.75, -1.42], "species'_gain_of_bader_electrons_with_the_hole": 0.3, "range_of_the_like_atoms'_initial-state_shifts_from_this_one_eV": [-0.06, 0.0], "correction_for_the_hole's_images_already_included_eV": -0.24}}, {"line": "Ru 3d5/2", "atom": "Ru4", "which_is": "surface Ru bonded to 9 Ru, and to Cl of the species", "atoms_like_it_with_itself": 2, "bond_lengths_ang": {"Ru": "2.56 to 2.75", "species Cl": [2.45]}, "height_over_the_clean_face's_outermost_heavy_atom_ang": -1.2, "binding_energy_eV": {"r²SCAN": 279.63, "RPBE": 279.66, "PBEsol": 279.68}, "shifts": [{"from": "the substrate's own line", "eV": {"r²SCAN": -0.36, "RPBE": -0.34, "PBEsol": -0.31}, "initial-state_part_in_r²SCAN_eV": -0.31, "final-state_part_in_r²SCAN_eV": -0.05}], "in_r²SCAN": {"bader_charge_without_and_with_the_hole_e": [0.1, -0.19], "range_of_the_like_atoms'_initial-state_shifts_from_this_one_eV": [0.0, 0.12], "correction_for_the_hole's_images_already_included_eV": 0.0}}, {"line": "O 1s", "atom": "O5", "which_is": "surface O bonded to 3 Ru, and to Si of the species", "atoms_like_it_with_itself": 1, "bond_lengths_ang": {"Ru": [2.17, 2.18, 2.18], "species Si": [1.69]}, "height_over_the_clean_face's_outermost_heavy_atom_ang": 0.4, "binding_energy_eV": {"r²SCAN": 530.62, "RPBE": 530.67, "PBEsol": 530.87}, "in_r²SCAN": {"bader_charge_without_and_with_the_hole_e": [-1.31, -0.87], "correction_for_the_hole's_images_already_included_eV": -0.02}}, {"line": "Ru 3d5/2", "atom": "Ru6", "which_is": "surface Ru bonded to O and 9 Ru, and to Cl of the species", "atoms_like_it_with_itself": 1, "bond_lengths_ang": {"O": [2.01], "Ru": "2.57 to 2.87", "species Cl": [2.7]}, "height_over_the_clean_face's_outermost_heavy_atom_ang": -1.1, "binding_energy_eV": {"r²SCAN": 280.05, "RPBE": 280.04, "PBEsol": 280.05}, "shifts": [{"from": "the substrate's own line", "eV": {"r²SCAN": 0.05, "RPBE": 0.04, "PBEsol": 0.06}, "initial-state_part_in_r²SCAN_eV": 0.14, "final-state_part_in_r²SCAN_eV": -0.09}], "in_r²SCAN": {"bader_charge_without_and_with_the_hole_e": [0.31, -0.01], "correction_for_the_hole's_images_already_included_eV": 0.0}}], "agreement_of_the_functionals": {"shifts_whose_sign_they_agree_on": 4, "shifts_whose_sign_they_disagree_on": 0, "other_shifts_within_0.1_eV_of_zero_in_one_or_more": 1, "their_mean_span": "0.11 eV, or 13% of the shifts' mean size"}, "clean_face's_top_atoms'_binding_energies_in_r²SCAN_eV": ["O bonded to 3 Ru, 0.0 Å deep: 530.12", "Ru bonded to O and 9 Ru, 1.1 Å deep: 280.10", "Ru bonded to 9 Ru, 1.2 Å deep: 279.49", "Ru bonded to 12 Ru, 3.2 Å deep: 280.20"], "structure": {"about": "In Å, with z along the outward normal. The atoms with lines are numbered, and the rest of the species and the slab's nearest atoms follow.", "cell_ang": [[10.788, 0.0, 0.0], [-5.394, 9.343, 0.0], [0.0, 0.0, 22.0]], "atoms": ["Si1 0.00 0.00 0.00", "Cl2 3.85 -0.72 -1.21", "C3 0.60 -1.63 0.67", "Ru4 4.13 0.63 -3.23", "O5 0.11 -0.11 -1.68", "Ru6 5.43 -1.73 -3.15", "C 1.06 1.44 0.50", "H 1.06 1.57 1.59", "H 2.10 1.31 0.18", "H 0.68 2.37 0.06", "H 0.57 -1.64 1.76", "H -0.03 -2.44 0.31", "H 1.62 -1.83 0.36", "C -1.79 0.31 0.41", "H -2.43 -0.50 0.05", "H -1.92 0.38 1.50", "H -2.13 1.24 -0.03", "O 6.90 -0.90 -2.05", "Ru -1.18 0.63 -3.26", "Ru 0.08 -1.66 -3.21", "Ru 1.42 0.69 -3.24", "Ru 2.85 -1.71 -3.23", "Ru 2.81 1.46 -5.27", "Ru 4.17 -0.91 -5.29", "Ru 4.16 -3.96 -3.19", "Ru 5.53 1.44 -5.24", "Ru 5.49 -3.22 -5.26", "Ru 6.86 -4.01 -3.26", "Ru 6.86 -0.91 -5.30", "Ru 2.73 2.96 -3.17", "Ru 6.87 0.75 -3.16", "Ru 5.59 2.95 -3.16", "Ru 8.28 -1.74 -3.18", "O 4.16 -5.57 -2.01", "Ru 0.19 2.99 -3.18", "O 4.16 3.77 -2.04"]}, "run_times": ["the ground state of a slab in VASP, in PBEsol and then RPBE and then r²SCAN (82 atoms): 867 s on 16 vCPUs (AMD EPYC).", "a core hole of a slab in VASP, in PBEsol and then RPBE and then r²SCAN, 6 runs (82 atoms): 1,492 to 2,751 s each on 16 vCPUs (AMD EPYC, Intel Xeon)."]}